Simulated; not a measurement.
{"formula": "Ca2Rh2Cu", "space_group": "Immm", "property": "orbital make-up of the electronic states", "method": {"name": "r²SCAN, with Löwdin's projections of the states", "program": "our DFT code", "known_error": "In our tests on 61 crystals, our DFT code and VASP agreed within 0.05 eV on a centre and 1 point on a share nine times in ten, but another choice of orbitals often changes a share by 10 to 60% of itself, and typically moves a centre by 0.1 eV, or by 0.3 for an early metal's d and 0.7 for a metal's p."}, "notes": ["Our DFT code projects the states on free atoms' orbitals, made orthogonal by Löwdin's method, and our own script averages over energy, so counts and shares are approximate.", "A shell's centre is the mean energy of the middle 80% of its filled states, over all its element's atoms, and its marks are the means around their 10% and 90% points. Its count includes its share of the bonds, so a formally empty shell has one too.", "Energies are from the Fermi level, and states are counted down to −12 eV. A shell may have gaps between its marks, so its centre is a mean and needn't be a level. Weight in a distant band can pull a mark far out, and the centre too.", "Densities of states are of both spins, and are converged to about 5%, except beside narrow peaks and in dips. Those at the Fermi level are averaged over about 0.1 eV, so beside a steep edge they take in its tail.", "The rest of the states lies in shells that aren't named, such as most elements' outer s, or in no orbital, as between the atoms. Most metals' empty p shells aren't projected on, so their neighbours' counts and shares take in part of that weight.", "The empty d shell of Ca is projected on for the shares, and not for the counts.", "The d shell of Ca is wide enough to take in part of the neighbours' states, so its weight at the Fermi level can be too high."], "caution": "The crystal's structure or ground state is in some doubt; see the notes after the results.", "values": {"filled_shells": {"Rh 4d": {"electrons_per_atom": 8.7, "centre_eV": -2.24, "lower_mark_eV": -3.8, "upper_mark_eV": -0.9}, "Cu 3d": {"electrons_per_atom": 9.8, "centre_eV": -2.83, "lower_mark_eV": -3.6, "upper_mark_eV": -1.5}}, "states_at_the_fermi_level_per_eV_per_atom": 0.49, "mean_states_per_eV_per_atom_in_ranges_from_the_fermi_level": {"−1.5 to 0 eV": 0.91, "−0.3 to 0 eV": 0.44, "0 to 0.3 eV": 0.64, "0 to 1.5 eV": 0.53}, "shares_at_the_fermi_level_percent": {"Rh 4d": 50, "Ca 3d": 18, "Cu 3d": 8, "the rest": 23}, "states_at_the_fermi_level_per_eV_per_atom_of_its_element": {"Ca 3d": 0.22, "Rh 4d": 0.61, "Cu 3d": 0.19}}, "structure": {"cell": {"a": 4.325, "b": 5.201, "c": 8.805}, "sites": [["Ca", "4i", 0, 0, 0.3032], ["Rh", "4g", 0, 0.2558, 0], ["Cu", "2b", 0, 0.5, 0.5]], "relaxed_in": "r²SCAN", "starting_structure": "a calculated one from the Alexandria database"}, "ground_state": {"method": "r²SCAN", "program": "our DFT code", "energy_above_hull_meV_per_atom": 32, "magnetic_order": "antiferromagnetic"}, "notes_on_the_results": {"notes": ["Within 1.5 eV of the Fermi level the density of states, per eV and atom and averaged over about 0.1 eV, is highest (1.95) at the lower end of that range. Within 1.5 eV of the Fermi level it is lowest (0.42) at +0.70 eV.", "The remaining notes are on the crystal's structure and ground state.", "DFT often gives a metal weak moments that the real one lacks, so this one's may not be real.", "The ground state leaves out spin–orbit coupling, which is strong on Rh, and can change or remove the moments, and with them the order and any gap."]}, "run_times": {"this_property": ["Our DFT code, r²SCAN single point with density of states, 2 runs (10 atoms, 8×8×8 k-mesh, 15×15×15 k-mesh for the density of states, spin-polarised): 3.0 to 3.1 min each on 16 vCPUs (AMD EPYC).", "Of these, the runs added for the analysis of the shells (methods run: r²SCAN) used 47 vCPU-minutes.", "Of these, the runs added for the analysis of the Fermi level (methods run: r²SCAN) used 50 vCPU-minutes.", "A calculation may also rest on runs that weren't added for it."]}}